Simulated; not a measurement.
{"material": "amorphous SiO₂/largely crystalline HfO₂ with an oxide layer of 75% Sc and 25% P", "family": "dipole layers between amorphous silica and largely crystalline hafnia", "design": {"dopant": "P", "codopant": "Sc", "share": 75}, "added_cations_1e14_per_cm2": {"P": 1.81, "Sc": 5.44}, "method": "Learned potentials made this structure. NEP89 quenched the two films, and PET-MAD relaxed them, and then, with every mass set to 25 u, melted the middle of the stack at 5000 K, held it at 3200 K for 4.5 ps, cooled it to 1400 K in 9 ps and then to 100 K, and relaxed it. r²SCAN at 500 eV (PAW, Γ point, dipole correction) then relaxed it for up to 12 steps, towards 0.12 eV/Å. Atoms tagged 0 stayed where the potentials put them, and those tagged 2 moved as one body. The undoped stacks' and crystalline oxides' values were calculated beforehand in the DFT code, with the same PAW files. A threshold shift is the vacuum step of a blank, which is the same stack with a layer of HfO₂, less this stack's. In trials with P alone, no chain of bonds joined the silica to the hafnia in 3 of 16 cells. The shift of such a cell is that of two separate faces with the oxide between them, and not of a bonded gate stack.", "check_against_measurements": "This method missed its check: for six elements, differences between mean shifts were 0.32 V off, where 0.25 was allowed and predicting no change gives 0.44. That supports a large change's direction, and not its size. The other quantities are unchecked. No measured shift was compared for P. Measured with Sc alone, in other stacks: −0.05 V for a whole film of its oxide, with fixed charge taken out (Adachi et al., ECS Transactions 11(4), 157, 2007).", "limits": "There is no silicon channel, gate metal or fixed charge, and the layer was put at the interface by hand. The potentials have no explicit long-range electrostatics. PET-MAD's energies favour large dipoles more than r²SCAN's do, so it probably exaggerates differences between layers. The slab's free faces can set its gap. The melt's height is fixed by an assumed volume for each oxide, which the added thickness mostly repeats.", "note": "This is one small glass. Its step scatters from glass to glass by 0.6 to 1.2 V, depending on the layer, so only the mean of many is a prediction. A state's shares are as the DFT code divides it among the atoms, and another division would give other shares.", "zero_of_the_shifts": "The blank only adds HfO₂ to HfO₂, which should shift nothing, yet its vacuum step lies 0.26 ± 0.05 V from that of the stack with no layer, for an unknown cause. So the zero of these shifts is unsure by about that much, and those from the blank were mostly more negative than the measured ones. This layer's mean shift is negative from the blank and positive from the stack with no layer, so the calculation doesn't show which way it moves a threshold.", "threshold_shift_of_all_cells_V": {"mean": -0.219, "standard_error": 0.077, "cells": 128, "mean_from_the_stack_with_no_layer": 0.046}, "r2SCAN": {"vacuum_step_hafnia_less_silica_eV": -1.568, "slab_gap_eV": 4.22, "highest_filled_state_shares": {"O": 0.95, "Si": 0.01, "Hf": 0.03, "P": 0.0, "Sc": 0.01}, "lowest_empty_state_shares": {"O": 0.4, "Si": 0.0, "Hf": 0.59, "P": 0.0, "Sc": 0.01}, "threshold_shift_V": 0.172, "largest_force_left_eV_per_angstrom": 0.066, "dopants": {"P": {"effective_coordination_number": 3.91, "oxygen_bond_angstrom": 1.541, "share_of_its_oxygens_on_Si": 0.0, "share_of_its_oxygens_on_Hf": 0.88}, "Sc": {"effective_coordination_number": 4.75, "oxygen_bond_angstrom": 2.064, "share_of_its_oxygens_on_Si": 0.37, "share_of_its_oxygens_on_Hf": 0.7}}, "Si_O_Si_bridges": 43, "oxygens_on_one_Si": 10, "O_O_bonds": 0}, "structure_from_the_learned_potentials": {"cell_angstrom": [10.5, 10.5, 29.0], "elements": "O O Si O Si O O O O O Si Si O O O O O O O Si O O Si O O O O O Si O O O O Si O Si O Si O O Si O O O Si O O O Si O Si Si Si Si Si O O O O O O O O O Si Si Si Si O Si O Si O O O Hf O O O O O O O Hf Hf O O O O O Hf Hf O O O O O O Hf Hf O O Hf O Hf O O Hf Hf O Hf Hf O O Hf O Hf O O Hf O O O O O O Hf O Hf O O Hf O O O Hf O Hf Hf O O Hf Hf O O P O O O O Sc Sc Sc Sc O O O Sc O O O O O O P Sc", "tags": "1110110010000111110001001100101010111010100110110100000000110000011111112122121211122221112122111121111112211221122212222121222211221112112221121111111111111111111111", "positions_angstrom": [[2.476, 3.737, 11.812], [10.236, 4.668, 9.44], [1.312, 0.699, 9.208], [2.556, 7.418, 8.598], [3.31, 3.098, 13.026], [8.652, 0.551, 13.448], [2.048, 0.667, 7.771], [3.734, 3.728, 5.837], [1.309, 9.639, 9.707], [0.396, 8.59, 7.553], [4.088, 7.032, 8.248], [5.14, 9.681, 6.718], [4.251, 5.845, 7.16], [3.483, 1.531, 12.596], [5.384, 0.053, 17.941], [7.598, 5.032, 13.486], [0.144, 7.302, 9.74], [0.848, 5.709, 11.599], [7.866, 5.01, 7.448], [4.957, 4.532, 6.522], [5.914, 10.472, 7.92], [8.315, 10.43, 9.013], [1.022, 4.642, 8.411], [4.654, 8.32, 7.458], [8.214, 1.639, 10.896], [6.498, 8.984, 10.145], [7.579, 8.41, 7.749], [7.849, 2.363, 8.188], [9.799, 0.556, 14.73], [9.134, 9.117, 5.676], [2.456, 3.156, 14.367], [1.551, 3.405, 7.499], [7.095, 4.179, 9.829], [1.189, 8.236, 8.901], [6.573, 10.398, 12.356], [10.175, 5.948, 10.495], [4.89, 8.27, 11.95], [7.139, 3.821, 8.268], [3.48, 6.094, 11.58], [9.204, 5.132, 5.305], [2.268, 5.14, 11.091], [6.347, 9.361, 5.643], [3.873, 10.435, 6.045], [2.256, 4.951, 9.462], [5.576, 9.587, 11.317], [7.524, 7.031, 5.562], [7.895, 7.706, 13.034], [2.302, 1.497, 10.195], [2.306, 0.413, 6.187], [4.419, 10.494, 10.708], [7.704, 5.474, 5.9], [7.001, 9.549, 8.743], [0.225, 5.644, 5.693], [2.143, 3.384, 5.957], [7.676, 8.526, 6.123], [5.615, 3.677, 7.738], [6.231, 4.824, 5.493], [2.024, 1.841, 5.454], [4.929, 6.795, 9.591], [10.342, 1.455, 9.204], [0.423, 7.21, 5.237], [0.58, 5.734, 7.287], [1.295, 9.807, 5.522], [1.266, 4.502, 5.128], [0.193, 8.676, 5.962], [4.852, 6.831, 11.205], [7.683, 6.255, 12.427], [8.703, 1.45, 9.299], [8.763, 6.025, 11.239], [7.632, 1.218, 12.36], [4.764, 2.59, 10.58], [3.719, 1.436, 10.962], [9.242, 6.916, 22.037], [1.602, 2.759, 16.743], [7.493, 9.668, 23.811], [5.745, 8.38, 23.431], [4.103, 0.47, 20.313], [2.247, 4.396, 21.847], [7.578, 5.305, 20.135], [3.997, 1.986, 23.87], [0.955, 0.132, 16.583], [9.128, 5.313, 18.059], [7.252, 3.125, 15.988], [9.249, 3.137, 23.435], [0.494, 0.552, 22.336], [5.751, 4.388, 21.85], [0.498, 1.986, 23.864], [5.428, 5.793, 15.11], [0.394, 0.519, 20.181], [8.854, 8.183, 18.421], [9.243, 8.38, 23.429], [9.307, 9.67, 19.708], [3.99, 9.67, 23.805], [7.494, 7.228, 23.858], [7.481, 0.025, 20.15], [9.045, 2.597, 18.502], [3.993, 5.675, 20.215], [0.843, 3.248, 19.332], [7.494, 5.797, 22.331], [5.144, 9.805, 16.138], [5.825, 5.5, 18.148], [4.504, 3.278, 16.285], [7.633, 6.533, 18.348], [2.456, 0.98, 18.457], [0.455, 1.632, 18.035], [3.992, 7.23, 23.857], [3.994, 4.425, 23.803], [2.21, 4.653, 19.712], [7.771, 1.69, 17.192], [0.49, 9.671, 23.802], [3.993, 5.799, 22.331], [0.03, 8.901, 17.05], [9.322, 0.159, 17.96], [7.499, 1.984, 23.872], [3.995, 0.552, 22.343], [0.496, 4.427, 23.798], [5.622, 9.678, 19.778], [5.748, 9.638, 21.852], [2.245, 6.918, 22.033], [5.749, 3.134, 23.438], [2.247, 1.666, 22.049], [6.235, 7.862, 19.251], [5.744, 6.912, 22.041], [4.866, 7.706, 16.723], [2.242, 9.642, 21.847], [9.247, 4.391, 21.848], [2.248, 3.138, 23.433], [5.748, 1.663, 22.056], [6.29, 3.964, 14.579], [6.885, 0.1, 15.74], [9.245, 1.667, 22.051], [7.496, 0.549, 22.344], [0.488, 5.619, 20.23], [2.201, 8.272, 16.754], [9.459, 9.483, 15.223], [2.244, 8.382, 23.426], [6.164, 2.47, 18.482], [4.274, 1.954, 17.814], [0.494, 5.801, 22.325], [7.499, 4.424, 23.806], [9.239, 9.642, 21.85], [9.474, 4.284, 19.623], [2.297, 9.965, 19.723], [0.495, 7.231, 23.853], [0.674, 0.765, 13.971], [1.817, 6.797, 16.622], [7.286, 7.059, 16.287], [5.839, 8.319, 14.692], [6.156, 5.999, 11.722], [0.284, 6.859, 16.636], [2.8, 4.189, 16.04], [7.699, 9.234, 14.206], [5.675, 4.18, 19.606], [6.092, 3.732, 11.378], [2.368, 6.071, 15.406], [2.435, 5.891, 17.841], [3.843, 0.673, 15.838], [4.449, 6.915, 18.676], [0.734, 8.876, 18.964], [6.895, 2.519, 12.933], [3.732, 3.401, 19.084], [9.392, 1.638, 15.852], [4.736, 3.848, 13.204], [3.746, 8.619, 19.397], [5.882, 7.104, 15.694], [2.005, 1.303, 15.283]]}, "structure_after_r2SCAN": {"cell_angstrom": [10.5, 10.5, 29.0], "elements": "O O Si O Si O O O O O Si Si O O O O O O O Si O O Si O O O O O Si O O O O Si O Si O Si O O Si O O O Si O O O Si O Si Si Si Si Si O O O O O O O O O Si Si Si Si O Si O Si O O O Hf O O O O O O O Hf Hf O O O O O Hf Hf O O O O O O Hf Hf O O Hf O Hf O O Hf Hf O Hf Hf O O Hf O Hf O O Hf O O O O O O Hf O Hf O O Hf O O O Hf O Hf Hf O O Hf Hf O O P O O O O Sc Sc Sc Sc O O O Sc O O O O O O P Sc", "tags": "1110110010000111110001001100101010111010100110110100000000110000011111112122121211122221112122111121111112211221122212222121222211221112112221121111111111111111111111", "positions_angstrom": [[2.507, 3.719, 11.761], [10.232, 4.64, 9.421], [1.329, 0.697, 9.222], [2.556, 7.418, 8.598], [3.383, 3.122, 12.959], [8.792, 0.379, 13.31], [2.048, 0.667, 7.771], [3.734, 3.728, 5.837], [1.312, 9.637, 9.711], [0.396, 8.59, 7.553], [4.088, 7.032, 8.248], [5.14, 9.681, 6.718], [4.251, 5.845, 7.16], [3.519, 1.533, 12.589], [5.545, 0.003, 17.838], [7.583, 4.769, 13.217], [0.165, 7.284, 9.734], [0.814, 5.655, 11.588], [7.866, 5.01, 7.448], [4.957, 4.532, 6.522], [5.914, 10.472, 7.92], [8.3, 10.438, 9.051], [1.022, 4.642, 8.411], [4.654, 8.32, 7.458], [8.143, 1.668, 10.914], [6.492, 8.932, 10.117], [7.579, 8.41, 7.749], [7.849, 2.363, 8.188], [9.966, 0.471, 14.545], [9.134, 9.117, 5.676], [2.542, 3.201, 14.317], [1.551, 3.405, 7.499], [7.115, 4.183, 9.824], [1.189, 8.236, 8.901], [6.621, 10.274, 12.342], [10.169, 5.929, 10.464], [4.878, 8.227, 11.938], [7.139, 3.821, 8.268], [3.435, 6.109, 11.585], [9.204, 5.132, 5.305], [2.253, 5.133, 11.082], [6.347, 9.361, 5.643], [3.873, 10.435, 6.045], [2.25, 4.961, 9.453], [5.586, 9.522, 11.306], [7.524, 7.031, 5.562], [7.972, 7.498, 13.114], [2.357, 1.48, 10.183], [2.306, 0.413, 6.187], [4.444, 10.457, 10.713], [7.704, 5.474, 5.9], [7.001, 9.549, 8.743], [0.225, 5.644, 5.693], [2.143, 3.384, 5.957], [7.676, 8.526, 6.123], [5.615, 3.677, 7.738], [6.231, 4.824, 5.493], [2.024, 1.841, 5.454], [4.913, 6.766, 9.588], [10.344, 1.443, 9.251], [0.423, 7.21, 5.237], [0.58, 5.734, 7.287], [1.295, 9.807, 5.522], [1.266, 4.502, 5.128], [0.193, 8.676, 5.962], [4.832, 6.786, 11.198], [7.68, 6.134, 12.355], [8.694, 1.461, 9.318], [8.735, 6.042, 11.135], [7.652, 1.092, 12.375], [4.86, 2.543, 10.611], [3.778, 1.414, 10.954], [9.556, 6.92, 21.936], [1.947, 2.734, 16.723], [7.806, 9.673, 23.71], [6.059, 8.384, 23.33], [4.411, 0.466, 20.224], [2.561, 4.401, 21.747], [7.891, 5.326, 20.016], [4.31, 1.99, 23.769], [1.218, 0.17, 16.507], [9.427, 5.332, 17.935], [7.541, 3.175, 15.952], [9.563, 3.142, 23.335], [0.808, 0.557, 22.236], [6.064, 4.392, 21.75], [0.812, 1.991, 23.764], [5.704, 5.762, 15.053], [0.704, 0.525, 20.084], [9.151, 8.193, 18.319], [9.557, 8.385, 23.329], [9.605, 9.676, 19.608], [4.304, 9.675, 23.704], [7.808, 7.233, 23.757], [7.782, 0.045, 20.043], [9.359, 2.626, 18.375], [4.313, 5.639, 20.116], [1.14, 3.259, 19.295], [7.808, 5.802, 22.23], [5.3, 9.786, 16.026], [6.133, 5.484, 18.03], [4.791, 3.276, 16.066], [7.927, 6.545, 18.215], [2.769, 0.943, 18.398], [0.797, 1.623, 18.034], [4.305, 7.235, 23.756], [4.308, 4.43, 23.702], [2.506, 4.673, 19.611], [8.09, 1.708, 17.079], [0.804, 9.676, 23.701], [4.307, 5.804, 22.23], [0.315, 8.926, 16.945], [9.63, 0.178, 17.879], [7.812, 1.988, 23.771], [4.309, 0.557, 22.242], [0.81, 4.431, 23.698], [5.931, 9.692, 19.674], [6.062, 9.643, 21.752], [2.559, 6.923, 21.932], [6.063, 3.139, 23.337], [2.561, 1.671, 21.948], [6.539, 7.869, 19.139], [6.058, 6.917, 21.94], [5.088, 7.67, 16.662], [2.556, 9.647, 21.746], [9.56, 4.396, 21.747], [2.561, 3.142, 23.332], [6.061, 1.668, 21.955], [6.355, 3.806, 14.597], [7.076, 0.012, 15.666], [9.559, 1.671, 21.951], [7.81, 0.554, 22.243], [0.792, 5.646, 20.118], [2.49, 8.311, 16.636], [9.7, 9.419, 15.136], [2.557, 8.387, 23.326], [6.392, 2.425, 18.353], [4.507, 1.931, 17.659], [0.807, 5.806, 22.225], [7.813, 4.429, 23.705], [9.552, 9.646, 21.75], [9.772, 4.318, 19.509], [2.613, 9.92, 19.646], [0.809, 7.235, 23.752], [0.863, 0.68, 13.838], [2.109, 6.833, 16.518], [7.508, 7.178, 16.16], [5.94, 8.295, 14.589], [6.145, 5.978, 11.686], [0.582, 6.886, 16.535], [3.043, 4.204, 15.957], [7.893, 9.078, 14.218], [5.953, 4.155, 19.477], [6.248, 3.646, 11.437], [2.662, 6.099, 15.312], [2.716, 5.93, 17.744], [4.055, 0.719, 15.746], [4.766, 6.912, 18.602], [1.027, 8.895, 18.865], [6.883, 2.297, 13.082], [3.994, 3.451, 18.854], [9.547, 1.568, 15.635], [4.81, 3.852, 13.139], [4.049, 8.578, 19.384], [6.081, 7.102, 15.601], [2.185, 1.298, 15.142]]}, "run_times": ["melt and quench of 2 cells with the learned potential PET-MAD, 64 runs (166 atoms): 2,189 to 5,757 s each on 4 vCPUs (AMD EPYC, Intel Xeon).", "r²SCAN relaxation, 128 runs (166 atoms): 149 to 872 s each on 16 vCPUs (AMD EPYC, Intel Xeon).", "HSE06 single point, 4 runs (166 atoms): 520 to 951 s each on 16 vCPUs (AMD EPYC, Intel Xeon)."]}